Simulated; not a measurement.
{"material": "β-AlGaO₃/β-Al₀.₇₅In₀.₂₅GaO₃ on β-Ga₂O₃(001)", "family": "junctions of β-Ga₂O₃'s alloys", "design": {"substrate": "beta-Ga2O3", "face": "001", "first": "beta-AlGaO3", "second": "beta-Al0.75In0.25GaO3"}, "junction": "β-AlGaO₃/β-Al₀.₇₅In₀.₂₅GaO₃ on β-Ga₂O₃(001)", "structure": "β-gallia", "substrate": "β-Ga₂O₃", "face": "(001)", "method": {"program": "dft", "version": "0.2.0 for most permittivities and relaxations of superlattices", "settings": "PAW at 520 eV. Each layer is relaxed in r²SCAN as a strained bulk crystal. Its band edges are those of a dielectric-dependent hybrid, which is PBE0 with its share of exact exchange set once to the inverse of the layer's electronic permittivity in r²SCAN. r²SCAN adds the shifts from a finer k-mesh and from spin–orbit coupling. The potentials at the atoms of an r²SCAN superlattice line up the two layers, whose middles are held while the interfaces relax, and the barriers are the mean of its two interfaces'."}, "check_against_measurements": {"summary": "The barrier for electrons was compared with 10 measured junctions of β-(Al,Ga)₂O₃ on β-Ga₂O₃ (Bhuiyan et al., 2020, 2021 and 2023; Wakabayashi et al., 2018), each a valence offset from photoemission plus measured gaps, with up to 52% Al, which was rounded to eighths. Its mean error was 0.07 eV in a value and 0.12 eV in a change between two junctions, but nine of the ten come from one laboratory and are uncertain by 0.15 to 0.2 eV, and four are on (100), which isn't offered here since its calculated value depends by up to 0.2 eV on where the alloy's cell is cut. The barrier for holes, on which the type of alignment rests, failed its check, and the face's effect, alloys with In or more Al, other substrates and the gaps are unchecked.", "properties": {"barrier for electrons": {"bar": "met", "least_change_taken_as_resolved": "0.2 eV"}}, "failed": {"barrier for holes": "an error in a change of 0.133 eV, against a bar of 0.06 and 0.125 for predicting no change"}}, "warnings": "An alloy is one small ordered cell, the interfaces are undoped, and the atoms don't vibrate. Whether a layer could be grown, or would relax its strain, separate or take another structure, is untested.", "definitions": "The barrier for electrons is the second layer's conduction edge less the first's, and that for holes is the first's valence edge less the second's. Of the four methods, the last is the result, and the only one that the check against measurements speaks of. The substrate only sets the lattice in the plane. Strain is positive under tension, against a lattice that in an alloy is interpolated linearly between calculated ones.", "barriers_from_the_first_layer_into_the_second_eV": {"r²SCAN": {"electrons": -0.431, "holes": 0.027}, "HSE06": {"electrons": -0.436, "holes": 0.014}, "dielectric-dependent hybrid": {"electrons": -0.484, "holes": -0.064}, "that hybrid with spin–orbit coupling": {"electrons": -0.484, "holes": -0.064}}, "calculated_alignment": "between straddling and staggered, as one barrier is under 0.1 eV", "layers": [{"material": "β-AlGaO₃", "is_an_ordered_model_of_an_alloy": true, "strains_along_the_cell_vectors_in_the_plane_percent": [1.85, 2.19], "principal_strains_in_the_plane_percent": [1.85, 2.19], "strain_along_the_growth_percent": -1.2, "mean_bonds_A": {"Al–O": 1.953, "Ga–O in tetrahedra": 1.854}, "electronic_permittivity_r2scan": 3.37, "share_of_exact_exchange": 0.297, "orbitals_of_the_edges_r2scan": {"valence": {"O 2p": 0.987, "Ga 3d": 0.01}, "conduction": {"O 2s": 0.306, "O 2p": 0.055, "Al 3s": 0.208, "Ga 4s": 0.427}}, "gap_eV": {"r²SCAN": 3.703, "HSE06": 4.825, "dielectric-dependent hybrid": 6.044, "that hybrid with spin–orbit coupling": 6.044}, "structure_before_relaxing_A": {"symbols": ["O", "O", "O", "O", "O", "O", "O", "O", "O", "O", "O", "O", "Al", "Al", "Al", "Al", "Ga", "Ga", "Ga", "Ga"], "cell": [[12.254, 0.0, 0.0], [0.0, 3.039, 0.0], [-1.359069, 0.0, 5.479847]], "positions": [[1.872412, 0.0, 0.602783], [7.999412, 1.5195, 0.602783], [5.728703, 0.0, 1.408321], [11.855703, 1.5195, 1.408321], [9.540145, 0.0, 2.394693], [3.413145, 1.5195, 2.394693], [1.354786, 0.0, 3.085154], [7.481786, 1.5195, 3.085154], [5.166228, 0.0, 4.071526], [-0.960772, 1.5195, 4.071526], [9.022519, 0.0, 4.877064], [2.895519, 1.5195, 4.877064], [7.660892, 0.0, 1.720672], [1.533892, 1.5195, 1.720672], [3.234039, 0.0, 3.759175], [9.361039, 1.5195, 3.759175], [10.872531, 0.0, 1.123369], [4.745531, 1.5195, 1.123369], [0.0224, 0.0, 4.356478], [6.1494, 1.5195, 4.356478]]}, "structure_after_relaxing_A": {"symbols": ["O", "O", "O", "O", "O", "O", "O", "O", "O", "O", "O", "O", "Al", "Al", "Al", "Al", "Ga", "Ga", "Ga", "Ga"], "cell": [[12.254, 0.0, 0.0], [0.0, 3.039, 0.0], [-1.439284, 0.0, 5.479322]], "positions": [[1.796307, -0.0, 0.633096], [7.923307, 1.5195, 0.633096], [5.776248, -0.0, 1.439448], [11.903248, 1.5195, 1.439448], [9.463234, 0.0, 2.381078], [3.336234, 1.5195, 2.381078], [1.351483, -0.0, 3.098244], [7.478483, 1.5195, 3.098244], [5.038468, -0.0, 4.039874], [-1.088532, 1.5195, 4.039874], [9.01841, 0.0, 4.846226], [2.89141, 1.5195, 4.846226], [7.634538, -0.0, 1.730602], [1.507538, 1.5195, 1.730602], [3.180178, 0.0, 3.74872], [9.307178, 1.5195, 3.74872], [10.885902, -0.0, 1.147825], [4.758902, 1.5195, 1.147825], [-0.071186, 0.0, 4.331497], [6.055814, 1.5195, 4.331497]]}}, {"material": "β-Al₀.₇₅In₀.₂₅GaO₃", "is_an_ordered_model_of_an_alloy": true, "strains_along_the_cell_vectors_in_the_plane_percent": [-0.11, 0.07], "principal_strains_in_the_plane_percent": [-0.11, 0.07], "strain_along_the_growth_percent": 0.21, "mean_bonds_A": {"In–O": 2.134, "Al–O": 1.952, "Ga–O in tetrahedra": 1.848}, "electronic_permittivity_r2scan": 3.5, "share_of_exact_exchange": 0.286, "orbitals_of_the_edges_r2scan": {"valence": {"O 2p": 0.982, "Ga 3d": 0.009}, "conduction": {"O 2s": 0.293, "O 2p": 0.071, "In 5s": 0.152, "Al 3s": 0.125, "Ga 4s": 0.345, "Ga 4p": 0.008}}, "gap_eV": {"r²SCAN": 3.299, "HSE06": 4.403, "dielectric-dependent hybrid": 5.495, "that hybrid with spin–orbit coupling": 5.496}, "structure_before_relaxing_A": {"symbols": ["O", "O", "O", "O", "O", "O", "O", "O", "O", "O", "O", "O", "In", "Al", "Al", "Al", "Ga", "Ga", "Ga", "Ga"], "cell": [[12.254, 0.0, 0.0], [0.0, 3.039, 0.0], [-1.343293, 0.0, 5.632885]], "positions": [[1.874148, 0.0, 0.619617], [8.001148, 1.5195, 0.619617], [5.732758, 0.0, 1.447651], [11.859758, 1.5195, 1.447651], [9.547039, 0.0, 2.461571], [3.420039, 1.5195, 2.461571], [1.363668, 0.0, 3.171314], [7.490668, 1.5195, 3.171314], [5.177949, 0.0, 4.185233], [-0.949051, 1.5195, 4.185233], [9.036559, 0.0, 5.013267], [2.909559, 1.5195, 5.013267], [7.665846, 0.0, 1.768726], [1.538846, 1.5195, 1.768726], [3.244861, 0.0, 3.864159], [9.371861, 1.5195, 3.864159], [10.875765, 0.0, 1.154741], [4.748765, 1.5195, 1.154741], [0.034942, 0.0, 4.478143], [6.161942, 1.5195, 4.478143]]}, "structure_after_relaxing_A": {"symbols": ["O", "O", "O", "O", "O", "O", "O", "O", "O", "O", "O", "O", "In", "Al", "Al", "Al", "Ga", "Ga", "Ga", "Ga"], "cell": [[12.254, 0.0, 0.0], [0.0, 3.039, 0.0], [-1.369982, 0.0, 5.64398]], "positions": [[1.860634, -0.0, 0.684577], [8.053417, 1.5195, 0.452719], [5.545358, 0.0, 1.35863], [11.956589, 1.5195, 1.500526], [9.674796, -0.0, 2.593518], [3.307702, 1.5195, 2.451292], [1.361342, 0.0, 3.170781], [7.562105, 1.5195, 3.339282], [5.035509, 0.0, 4.094743], [-0.94252, 1.5195, 4.248225], [9.186538, 0.0, 5.064156], [2.862041, 1.5195, 4.898845], [7.629882, -0.0, 1.793248], [1.511179, 1.5195, 1.809428], [3.173272, 0.0, 3.794444], [9.465097, 1.5195, 3.966608], [10.953146, -0.0, 1.218955], [4.554467, 1.5195, 1.057027], [0.052986, -0.0, 4.530886], [6.03664, 1.5195, 4.411907]]}}], "superlattice": {"thicknesses_A": {"β-Al₀.₇₅In₀.₂₅GaO₃": 14.1, "β-AlGaO₃": 13.7}, "atoms_held": [1, 4, 7, 10, 13, 16, 19, 21, 23, 25, 26, 28, 31, 34, 37, 39, 41, 44, 46, 48, 51, 53, 54, 56, 58, 60, 63, 66, 69, 72, 75, 78, 80, 82, 85, 88, 91, 93, 95, 98], "structure_before_relaxing_A": {"symbols": ["O", "O", "O", "O", "O", "O", "O", "O", "O", "O", "O", "O", "O", "O", "O", "O", "O", "O", "O", "O", "O", "O", "O", "O", "O", "O", "O", "O", "O", "O", "In", "In", "In", "Al", "Al", "Al", "Al", "Al", "Al", "Al", "Ga", "Ga", "Ga", "Ga", "Ga", "Ga", "Ga", "Ga", "Ga", "Ga", "O", "O", "O", "O", "O", "O", "O", "O", "O", "O", "O", "O", "O", "O", "O", "O", "O", "O", "O", "O", "O", "O", "O", "O", "O", "O", "O", "O", "O", "O", "Al", "Al", "Al", "Al", "Al", "Al", "Al", "Al", "Al", "Al", "Ga", "Ga", "Ga", "Ga", "Ga", "Ga", "Ga", "Ga", "Ga", "Ga"], "cell": [[12.254, 0.0, 0.0], [0.0, 3.039, 0.0], [5.230835, 0.0, 27.808255]], "positions": [[1.860634, 0.0, 0.684577], [12.744652, 0.0, 6.328557], [11.37467, 0.0, 11.972537], [8.053417, 1.5195, 0.452719], [6.683435, 1.5195, 6.096699], [5.313453, 1.5195, 11.740679], [5.545358, 0.0, 1.35863], [4.175376, 0.0, 7.00261], [2.805394, 0.0, 12.64659], [11.956589, 1.5195, 1.500526], [10.586607, 1.5195, 7.144506], [9.216625, 1.5195, 12.788486], [9.674796, 0.0, 2.593518], [8.304814, 0.0, 8.237498], [6.934832, 0.0, 13.881478], [3.307702, 1.5195, 2.451292], [1.93772, 1.5195, 8.095272], [12.821738, 1.5195, 13.739252], [1.361342, 0.0, 3.170781], [12.24536, 0.0, 8.814761], [7.562105, 1.5195, 3.339282], [6.192123, 1.5195, 8.983262], [5.035509, 0.0, 4.094743], [3.665527, 0.0, 9.738723], [11.31148, 1.5195, 4.248225], [9.941498, 1.5195, 9.892205], [9.186538, 0.0, 5.064156], [7.816556, 0.0, 10.708136], [2.862041, 1.5195, 4.898845], [13.746059, 1.5195, 10.542825], [7.629882, 0.0, 1.793248], [6.2599, 0.0, 7.437228], [4.889918, 0.0, 13.081208], [1.511179, 1.5195, 1.809428], [12.395197, 1.5195, 7.453408], [11.025215, 1.5195, 13.097388], [3.173272, 0.0, 3.794444], [1.80329, 0.0, 9.438424], [9.465097, 1.5195, 3.966608], [8.095115, 1.5195, 9.610588], [10.953146, 0.0, 1.218955], [9.583164, 0.0, 6.862935], [8.213182, 0.0, 12.506915], [4.554467, 1.5195, 1.057027], [3.184485, 1.5195, 6.701007], [14.068503, 1.5195, 12.344987], [12.306986, 0.0, 4.530886], [10.937004, 0.0, 10.174866], [6.03664, 1.5195, 4.411907], [4.666658, 1.5195, 10.055887], [9.90571, 0.0, 17.482707], [8.466426, 0.0, 22.962029], [3.77871, 1.5195, 17.482707], [14.593426, 1.5195, 22.962029], [13.885651, 0.0, 18.289059], [12.446367, 0.0, 23.768381], [7.758651, 1.5195, 18.289059], [6.319367, 1.5195, 23.768381], [5.318637, 0.0, 19.230689], [16.133353, 0.0, 24.710011], [11.445637, 1.5195, 19.230689], [10.006353, 1.5195, 24.710011], [10.90017, 0.0, 14.468533], [9.460886, 0.0, 19.947855], [8.021602, 0.0, 25.427177], [4.77317, 1.5195, 14.468533], [15.587886, 1.5195, 19.947855], [14.148602, 1.5195, 25.427177], [14.587155, 0.0, 15.410163], [13.147871, 0.0, 20.889485], [11.708587, 0.0, 26.368807], [8.460155, 1.5195, 15.410163], [7.020871, 1.5195, 20.889485], [5.581587, 1.5195, 26.368807], [6.313097, 0.0, 16.216515], [4.873813, 0.0, 21.695837], [15.688529, 0.0, 27.175159], [12.440097, 1.5195, 16.216515], [11.000813, 1.5195, 21.695837], [9.561529, 1.5195, 27.175159], [15.743941, 0.0, 18.580213], [14.304657, 0.0, 24.059535], [9.616941, 1.5195, 18.580213], [8.177657, 1.5195, 24.059535], [12.728865, 0.0, 15.119009], [11.289581, 0.0, 20.598331], [9.850297, 0.0, 26.077653], [6.601865, 1.5195, 15.119009], [5.162581, 1.5195, 20.598331], [15.977297, 1.5195, 26.077653], [6.741305, 0.0, 17.997436], [5.302021, 0.0, 23.476758], [12.868305, 1.5195, 17.997436], [11.429021, 1.5195, 23.476758], [9.477501, 0.0, 15.701786], [8.038217, 0.0, 21.181108], [6.598933, 0.0, 26.66043], [3.350501, 1.5195, 15.701786], [14.165217, 1.5195, 21.181108], [12.725933, 1.5195, 26.66043]]}, "structure_after_relaxing_A": {"symbols": ["O", "O", "O", "O", "O", "O", "O", "O", "O", "O", "O", "O", "O", "O", "O", "O", "O", "O", "O", "O", "O", "O", "O", "O", "O", "O", "O", "O", "O", "O", "In", "In", "In", "Al", "Al", "Al", "Al", "Al", "Al", "Al", "Ga", "Ga", "Ga", "Ga", "Ga", "Ga", "Ga", "Ga", "Ga", "Ga", "O", "O", "O", "O", "O", "O", "O", "O", "O", "O", "O", "O", "O", "O", "O", "O", "O", "O", "O", "O", "O", "O", "O", "O", "O", "O", "O", "O", "O", "O", "Al", "Al", "Al", "Al", "Al", "Al", "Al", "Al", "Al", "Al", "Ga", "Ga", "Ga", "Ga", "Ga", "Ga", "Ga", "Ga", "Ga", "Ga"], "cell": [[12.254, 0.0, 0.0], [0.0, 3.039, 0.0], [5.230835, 0.0, 27.808255]], "positions": [[1.836077, 0.0, 0.688416], [12.744652, 0.0, 6.328557], [11.38821, 0.0, 11.962384], [8.118451, 1.5195, 0.456311], [6.683435, 1.5195, 6.096699], [5.298021, 1.5195, 11.728742], [5.567517, 0.0, 1.414141], [4.175376, 0.0, 7.00261], [2.775541, 0.0, 12.623786], [11.944676, 1.5195, 1.489687], [10.586607, 1.5195, 7.144506], [9.224359, 1.5195, 12.769177], [9.682137, 0.0, 2.602686], [8.304814, 0.0, 8.237498], [6.900312, 0.0, 13.810303], [3.30033, 1.5195, 2.459373], [1.93772, 1.5195, 8.095272], [12.819074, 1.5195, 13.742464], [1.35708, 0.0, 3.171046], [12.24536, 0.0, 8.814761], [7.564696, 1.5195, 3.33987], [6.192123, 1.5195, 8.983262], [5.029267, 0.0, 4.108805], [3.665527, 0.0, 9.738723], [11.313246, 1.5195, 4.250748], [9.941498, 1.5195, 9.892205], [9.186538, 0.0, 5.064156], [7.813078, 0.0, 10.695369], [2.862041, 1.5195, 4.898845], [13.736473, 1.5195, 10.533759], [7.652308, 0.0, 1.788193], [6.2599, 0.0, 7.437228], [4.841691, 0.0, 13.052599], [1.5001, 1.5195, 1.811915], [12.395197, 1.5195, 7.453408], [11.03576, 1.5195, 13.082534], [3.16945, 0.0, 3.800963], [1.80329, 0.0, 9.438424], [9.465495, 1.5195, 3.969011], [8.095115, 1.5195, 9.610588], [10.939308, 0.0, 1.211922], [9.583164, 0.0, 6.862935], [8.213364, 0.0, 12.482373], [4.582987, 1.5195, 1.109556], [3.184485, 1.5195, 6.701007], [14.044744, 1.5195, 12.334677], [12.306986, 0.0, 4.530886], [10.938511, 0.0, 10.166345], [6.03664, 1.5195, 4.411907], [4.664049, 1.5195, 10.043253], [9.925463, 0.0, 17.495959], [8.466426, 0.0, 22.962029], [3.764931, 1.5195, 17.492924], [14.593426, 1.5195, 22.962029], [13.885651, 0.0, 18.289059], [12.4511, 0.0, 23.781699], [7.758651, 1.5195, 18.289059], [6.313621, 1.5195, 23.759447], [5.318637, 0.0, 19.230689], [16.149933, 0.0, 24.729325], [11.445637, 1.5195, 19.230689], [9.998342, 1.5195, 24.695745], [10.88418, 0.0, 14.446508], [9.460886, 0.0, 19.947855], [8.002398, 0.0, 25.410918], [4.784548, 1.5195, 14.602972], [15.587886, 1.5195, 19.947855], [14.171428, 1.5195, 25.411112], [14.572269, 0.0, 15.364925], [13.147871, 0.0, 20.889485], [11.668658, 0.0, 26.363796], [8.51296, 1.5195, 15.440874], [7.020871, 1.5195, 20.889485], [5.616503, 1.5195, 26.397871], [6.363523, 0.0, 16.235685], [4.873813, 0.0, 21.695837], [15.752333, 0.0, 27.221383], [12.441426, 1.5195, 16.205602], [11.000813, 1.5195, 21.695837], [9.483627, 1.5195, 27.127596], [15.743941, 0.0, 18.580213], [14.329282, 0.0, 24.063067], [9.616941, 1.5195, 18.580213], [8.160234, 1.5195, 24.055668], [12.706561, 0.0, 15.089382], [11.289581, 0.0, 20.598331], [9.815279, 0.0, 26.049075], [6.675895, 1.5195, 15.15708], [5.162581, 1.5195, 20.598331], [16.005658, 1.5195, 26.122036], [6.748748, 0.0, 18.014403], [5.302021, 0.0, 23.476758], [12.861223, 1.5195, 17.993737], [11.429021, 1.5195, 23.476758], [9.5076, 0.0, 15.714748], [8.038217, 0.0, 21.181108], [6.624734, 0.0, 26.70728], [3.298984, 1.5195, 15.733826], [14.165217, 1.5195, 21.181108], [12.70684, 1.5195, 26.570635]]}}, "run_times": ["r²SCAN relaxation of a strained layer in the DFT code (20 atoms): 17 s on 16 vCPUs (AMD EPYC).", "r²SCAN bands and permittivity of a strained layer in the DFT code (20 atoms): 202 s on 16 vCPUs (AMD EPYC).", "r²SCAN, HSE06, dielectric-dependent hybrid and spin–orbit levels of a strained layer in the DFT code (20 atoms): 48 s on 16 vCPUs (AMD EPYC).", "r²SCAN relaxation of a strained layer in the DFT code (20 atoms): 32 s on 16 vCPUs (AMD EPYC).", "r²SCAN bands and permittivity of a strained layer in the DFT code (20 atoms): 79 s on 16 vCPUs (AMD EPYC).", "r²SCAN, HSE06, dielectric-dependent hybrid and spin–orbit levels of a strained layer in the DFT code (20 atoms): 87 s on 16 vCPUs (AMD EPYC).", "r²SCAN relaxation of the superlattice (100 atoms): 81 s on 16 vCPUs (AMD EPYC)."]}